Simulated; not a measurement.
{"formula": "Y2CuAl8", "space_group": "P4/mmm", "property": "orbital make-up of the electronic states", "method": {"name": "r²SCAN, with Löwdin's projections of the states", "program": "our DFT code", "known_error": "In our tests on 61 crystals, our DFT code and VASP agreed within 0.05 eV on a centre and 1 point on a share nine times in ten, but another choice of orbitals often changes a share by 10 to 60% of itself, and typically moves a centre by 0.1 eV, or by 0.3 for an early metal's d and 0.7 for a metal's p."}, "notes": ["Our DFT code projects the states on free atoms' orbitals, made orthogonal by Löwdin's method, and our own script averages over energy, so counts and shares are approximate.", "A shell's centre is the mean energy of the middle 80% of its filled states, over all its element's atoms, and its marks are the means around their 10% and 90% points. Its count includes its share of the bonds, so a formally empty shell has one too.", "Energies are from the Fermi level, and states are counted down to −12 eV, or −17 for Y 4d and Al 3p. A shell may have gaps between its marks, so its centre is a mean and needn't be a level. Weight in a distant band can pull a mark far out, and the centre too.", "Densities of states are of both spins, and are converged to about 5%, except beside narrow peaks and in dips. Those at the Fermi level are averaged over about 0.1 eV, so beside a steep edge they take in its tail.", "The rest of the states lies in shells that aren't named, such as most elements' outer s, or in no orbital, as between the atoms. Most metals' empty p shells aren't projected on, so their neighbours' counts and shares take in part of that weight.", "The d shell of Y is wide enough to take in part of the neighbours' states, so its weight in the filled states and at the Fermi level can be too high."], "structure": {"cell": {"a": 4.269, "c": 11.014}, "sites": [["Y", "2g", 0, 0, 0.3102], ["Cu", "1a", 0, 0, 0], ["Al", "2e", 0, 0.5, 0.5], ["Al", "2h", 0.5, 0.5, 0.303], ["Al", "4i", 0, 0.5, 0.1222]], "relaxed_in": "r²SCAN", "starting_structure": "a calculated one from the Alexandria database"}, "values": {"filled_shells": {"Y 4d": {"electrons_per_atom": 2.7, "centre_eV": -2.64, "lower_mark_eV": -5.9, "upper_mark_eV": -0.6}, "Cu 3d": {"electrons_per_atom": 9.7, "centre_eV": -4.62, "lower_mark_eV": -5.3, "upper_mark_eV": -3.6}, "Al 3p": {"electrons_per_atom": 2.1, "centre_eV": -3.52, "lower_mark_eV": -7.4, "upper_mark_eV": -1.0}}, "states_at_the_fermi_level_per_eV_per_atom": 0.33, "mean_states_per_eV_per_atom_in_ranges_from_the_fermi_level": {"−1.5 to 0 eV": 0.3, "−0.3 to 0 eV": 0.32, "0 to 0.3 eV": 0.35, "0 to 1.5 eV": 0.39}, "shares_at_the_fermi_level_percent": {"Al 3p": 51, "Y 4d": 25, "Cu 3d": 4, "the rest": 21}, "states_at_the_fermi_level_per_eV_per_atom_of_its_element": {"Y 4d": 0.45, "Cu 3d": 0.14, "Al 3p": 0.23}}, "ground_state": {"method": "r²SCAN", "program": "our DFT code", "energy_above_hull_meV_per_atom": 51, "magnetic_order": "none"}, "notes_on_the_results": {"notes": ["Within 1.5 eV of the Fermi level the density of states, per eV and atom and averaged over about 0.1 eV, is highest (0.49) at the upper end of that range. Within 1.5 eV of the Fermi level it is lowest (0.26) at −0.70 eV."]}, "run_times": {"this_property": ["Our DFT code, r²SCAN single point with density of states (11 atoms, 256 k-points, 1,350-point k-mesh for the density of states): 12 s on 16 vCPUs (AMD EPYC)."]}}